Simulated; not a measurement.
{"property": "binding of a point defect to a dislocation", "host": "C", "host_structure": "diamond-cubic", "dislocation": "90° Shockley partial", "burgers_vector": "1/6⟨112⟩, 1.45 Å long", "line": "⟨110⟩", "glide_plane": "{111}", "form": "glide set, with the double-period reconstruction", "defect": "Co in place of C", "series": ["Substitutes for C, and its vacancy, at the 90° Shockley partial (double period) in diamond, by defect", "Co in place of C at the dislocations of diamond, by dislocation", "Substitutional Co at the 90° Shockley partial (double period) in diamond-cubic elements, by host"], "definition": "The defect's energy in the perfect crystal less that at its best place found at the core, each over the same cell without it, so that a positive value means attraction. The defect is defined by the atoms added and removed, and may take any shape. The main value has the Fermi level at the middle of each method's own gap, and on each side the charge that HSE06 makes stable there, among those found. The cores' own bands keep their filling.", "cell": "A periodic cell of 576 atoms, 10.1 Å long along the line, has two straight dislocations of opposite sign, joined by a ribbon of intrinsic stacking fault. Each lies 12 Å from the nearest other, and the cell was strained to cancel its mean stress, except along the line. One dislocation takes the defect.", "method": "Plane-wave PAW DFT in our DFT code, at 0 K, with no vibrations or spin–orbit coupling. Every run has a cutoff of 330 eV (the middle of its fade, and below the program's default for many elements) and Gaussian smearing of 0.01 eV. r²SCAN relaxed the structures, at its own lattice. The values in HSE06 and a dielectric-dependent r²SCAN hybrid (17.3% exact exchange, which is 1/ε∞ in r²SCAN) are single points on those. Each supercell's energy follows our DFT code's search for lower electronic states, magnetic ones included. The reference is a perfect supercell of 576 atoms with the same length along the line. Forces are under 0.02 eV/Å, at the k-point (¼, ¼, ¼). Charged cells have Kumagai and Oba's correction, with r²SCAN's static permittivity (a mean of 5.8), and the two cells are aligned by the potential at the atoms farthest from the cores. A charge counts only where our own test finds its carriers bound to the defect, and not spread through the cell or along a core. A carrier that only a hybrid's own relaxation would trap is missed.", "search": "At the core the learned potential PET-OMat made 79 relaxations, from unlike sites and from random leaps. At each charge of the main search another learned potential relaxed 59 starts. DFT relaxed 22 structures: the lowest of those and some sites picked for their strain or bonding, and at other charges its own lowest. The perfect crystal was searched likewise, with 5 in DFT.", "known_errors": "This kind of calculation missed its small check against measurements. In Si, r²SCAN binds neutral O 44% and neutral B 90% more strongly than measured, and neutral Au 53% more weakly, though measurements average over sites. A weaker check of sites, mostly against images of nitride alloys, passed with 9 of 10: in eight cases in GaN, AlN and diamond (four from one experiment) r²SCAN puts the solute on the observed side of the core, as its size alone would, and in GaN it picks the dislocation that gathers more Al, but not the one that gathers more Mg. Binding energies in other hosts, and the charge levels, are unchecked. In 15 repeats, a cell with 1.8 times the atoms changed r²SCAN's binding by 0.025 eV (3%) on average, and by up to 0.08 eV (20%) for a charged dopant in GaAs. In 5, a longer line changed it by 0.016 eV (1%) on average. In 29 random cases, two searches from different seeds, one twice as wide and neither with exchanges of atoms, gave main values within 0.05 eV in 25. For a vacancy and an interstitial in SiC they differed by 0.6 and 0.7 eV (19 and 66%). In 6 cases the energy at some charge differed by over 0.1 eV, so the other charges and the levels are less sure. On 67 bindings in 14 semiconductors, r²SCAN in VASP differed by 0.024 eV (2%) on average, and at most by 0.18 eV (43%), for Cu in InP. That leaves out five in which VASP ended in another spin state, and those in which it gave no value. In 58 tests of r²SCAN, PBEsol and RPBE on small cells, these settings gave forces within 0.5% of those at 600 eV with the default cores.", "doubts": ["Some of these results are doubtful; see the notes after them."], "charge": {"at_the_core": -1, "in_the_perfect_crystal": 0}, "binding_energy_eV": {"r²SCAN": 3.5, "HSE06": 3.3, "dielectric-dependent r²SCAN hybrid": 3.49}, "agreement": "All find attraction. They span 0.20 eV, or 6% of their mean size.", "by_charge": {"+1": {"r²SCAN at the core": "4 C at 1.76–1.85 Å, 0.0 μB", "r²SCAN in the perfect crystal": "4 C at 1.74 Å, 0.0 μB", "binding_eV": {"r²SCAN": 2.01, "HSE06": 1.98}}, "0": {"r²SCAN at the core": "4 C at 1.77–1.84 Å, 1.0 μB", "r²SCAN in the perfect crystal": "4 C at 1.73–1.75 Å, 1.0 μB", "binding_eV": {"r²SCAN": 2.97, "HSE06": 3.02}}, "−1": {"r²SCAN at the core": "6 C at 1.84–2.29 Å, 0.0 μB", "r²SCAN in the perfect crystal": "4 C at 1.75 Å, 2.0 μB", "binding_eV": {"r²SCAN": 4.27, "HSE06": 3.92}}, "−2": {"r²SCAN at the core": "6 C at 1.83–2.27 Å, 1.0 μB", "r²SCAN in the perfect crystal": "4 C at 1.76–1.77 Å, 3.0 μB", "binding_eV": {"r²SCAN": 5.37, "HSE06": 5.02}}, "−3": {"r²SCAN at the core": "5 C at 1.80–2.02 Å, 0.0 μB, but not stable while the clean core is neutral, so the core itself may hold these carriers", "r²SCAN in the perfect crystal": "not calculated"}}, "charge_levels": {"about": "Transitions between the charges that count, in eV above the perfect crystal's valence edge, so with no shallow, hydrogen-like ones. HSE06 has only the charges that r²SCAN makes stable, or nearly so, in or near its gap, at the core or in the crystal. The core's are given only within the window in which the clean core stays neutral, as judged by the clean array's bands and by opening a bond to trap two carriers.", "r²SCAN": {"crystal's_gap": 4.38, "in_the_perfect_crystal": {"+1/0": 1.6, "0/−1": 2.96, "−1/−2": 4.2}, "window": [0.01, 3.88], "at_the_core": {"+1/0": 0.64, "0/−1": 1.66, "−1/−2": 3.1}, "binding_eV_with_the_Fermi_level_at_the_window's_ends": [2.01, 5.05]}, "HSE06": {"crystal's_gap": 5.29, "in_the_perfect_crystal": {"+1/0": 1.86, "0/−1": 3.27, "−1/−2": 4.59}, "window": [0.01, 4.81], "at_the_core": {"+1/0": 0.81, "0/−1": 2.37, "−1/−2": 3.49}, "binding_eV_with_the_Fermi_level_at_the_window's_ends": [1.98, 5.02]}}, "by_place": {"about": "r²SCAN's binding at each unlike place that it relaxed, with the charge 0 there and in the perfect crystal.", "columns": ["x from the core's middle (Å)", "y", "the clean site's volume (% over the crystal's)", "nearest atoms", "binding (eV)"], "rows": [[1.5, 1.8, 11.8, "4 C at 1.77–1.84 Å", 2.97], [0.1, 1.4, 10.9, "4 C at 1.79 Å", 2.83], [-0.8, 1.9, 9.0, "4 C at 1.73–1.83 Å", 2.64], [0.0, -0.2, 3.7, "5 C at 1.67–2.05 Å", 2.5], [0.1, -0.2, 3.4, "5 C at 1.66–2.01 Å", 2.5], [0.0, -0.3, 3.4, "6 C at 1.85–2.28 Å", 2.5], [0.6, -0.5, 2.6, "4 C at 1.71–1.84 Å", 2.26], [5.8, -6.2, -0.3, "4 C at 1.73–1.75 Å", -0.01, "between the dislocations"], [-1.5, -2.7, -7.9, "4 C at 1.71–1.72 Å", -1.22]]}, "structures_in_r²SCAN": {"about": "Of the main states. Atoms are given in Å from the guest, with z along the line, and at the core y normal to {111}. The crystal's nearest neighbours are 1.54 Å apart. A Löwdin charge depends on its basis, and suits only a comparison of the two places.", "clean_core": {"period_ang": 5.03, "in_5.03_ang_of_line": {"rings_of_3_4_5_or_7_atoms": {"5": 4, "7": 8}, "atoms_without_their_four_usual_neighbours": {}}, "shortest_and_longest_bonds_ang": {"C–C": [1.48, 1.71]}, "least_and_greatest_bond_angle_deg": [94, 133]}, "at_the_core": {"ang_from_the_core's_middle": 0.3, "side": "the extra half-plane's (compressed)", "clean_site's_Voronoi_volume_percent_over_the_crystal's": 3.4, "clean_site's_neighbours": {"C": 4}, "electron's_potential_energy_at_the_clean_site_over_the_far_atoms'_eV": -0.09, "nearest_atoms": "6 C at 1.84–2.29 Å", "ang_off_its_site": 0.5, "host_atoms_that_moved_over_0.3_bonds": 2, "Lowdin_charge_e": 0.89, "moment_added_to_the_cell_muB": 0.0, "guest's_Hirshfeld_moment_muB": 0.36, "charge_correction_eV": 0.2, "atoms": ["Co 0.00 0.00 0.00", "C 0.08 1.83 -0.02", "C -0.41 -0.44 -1.76", "C -0.37 -0.42 1.78", "C -1.93 -0.34 -0.02", "C 1.96 -0.27 -0.04", "C -0.04 -1.86 1.35", "C -0.05 -1.87 -1.37", "C 0.69 -2.29 -0.02", "C -0.67 2.26 1.25", "C -0.67 2.27 -1.29", "C 0.52 0.25 -2.64", "C 0.55 0.24 2.67", "C 2.10 -1.80 -0.03"]}, "in_the_perfect_crystal": {"nearest_atoms": "4 C at 1.73–1.75 Å", "ang_off_its_site": 0.1, "host_atoms_that_moved_over_0.3_bonds": 0, "Lowdin_charge_e": 0.88, "moment_added_to_the_cell_muB": 1.0, "guest's_Hirshfeld_moment_muB": 0.5, "relaxation_volume_from_the_cell's_pressure_ang3": 7.9, "atoms": ["Co 0.00 0.00 0.00", "C 0.79 -0.71 1.36", "C -0.07 1.73 -0.11", "C 0.76 -0.63 -1.44", "C -1.63 -0.63 -0.07", "C -0.03 -0.08 2.48", "C 1.42 2.03 -0.08", "C -0.78 2.04 1.19", "C 2.17 -0.08 1.21", "C -2.24 -0.07 1.20", "C 2.16 -0.07 -1.34", "C -0.78 2.06 -1.36", "C 0.71 -2.18 1.23", "C -0.03 -0.06 -2.60", "C -2.24 -0.06 -1.34", "C -1.51 -2.14 -0.07", "C 0.70 -2.14 -1.34"]}}, "notes_on_the_results": {"doubts": ["Atoms over two bonds from the defect moved by up to 0.6 Å, so the core has shifted or been rebuilt, and the value holds for one defect in each 10 Å of line."]}, "run_times": ["r²SCAN relaxation of the host alone in the dipole's cell, with a search for lower electronic states, in our DFT code (576 atoms): 310 s on 8 vCPUs (AMD EPYC).", "a search of a defect's sites and shapes, with the learned potential PET-OMat, 2 runs (576 atoms): 329 to 378 s each on 16 vCPUs (AMD EPYC, Intel Xeon).", "r²SCAN relaxation of the defect in the dipole's cell, with a search for lower electronic states, in our DFT code, 22 runs (576 atoms): 21 to 30 s each on one H100.", "relaxations with a learned potential, and not DFT, 9 runs (576 atoms): 8 to 25 s each on one shared H100.", "r²SCAN relaxation of the host after the guest has left, in the dipole's cell, with a search for lower electronic states, in our DFT code, 6 runs (576 atoms): 16 to 26 s each on one H100.", "HSE06 single point of the defect in the dipole's cell, with a search for lower electronic states, in our DFT code, 5 runs (576 atoms): 43 to 53 s each on one H100.", "HSE06 single point of the host alone in the dipole's cell, with a search for lower electronic states, in our DFT code (576 atoms): 22 s on one H200.", "r²SCAN relaxation of carriers that the clean core traps, in the dipole's cell, with a search for lower electronic states, in our DFT code, 2 runs (576 atoms): 314 to 429 s each on 8 vCPUs (AMD EPYC).", "dielectric-dependent r²SCAN hybrid single point of the defect in the dipole's cell, with a search for lower electronic states, in our DFT code (576 atoms): 57 s on one H100.", "dielectric-dependent r²SCAN hybrid single point of the host alone in the dipole's cell, with a search for lower electronic states, in our DFT code (576 atoms): 29 s on one H100.", "r²SCAN relaxation of the host alone in the perfect supercell, with a search for lower electronic states, in our DFT code (576 atoms): 261 s on 8 vCPUs (AMD EPYC).", "r²SCAN relaxation of the defect in the perfect supercell, with a search for lower electronic states, in our DFT code, 5 runs (576 atoms): 18 to 27 s each on one H100.", "HSE06 single point of the defect in the perfect supercell, with a search for lower electronic states, in our DFT code, 4 runs (576 atoms): 28 to 58 s each on one H100.", "HSE06 single point of the host alone in the perfect supercell, with a search for lower electronic states, in our DFT code (576 atoms): 25 s on one H200.", "dielectric-dependent r²SCAN hybrid single point of the defect in the perfect supercell, with a search for lower electronic states, in our DFT code (576 atoms): 57 s on one H100.", "dielectric-dependent r²SCAN hybrid single point of the host alone in the perfect supercell, with a search for lower electronic states, in our DFT code (576 atoms): 42 s on one H200."]}